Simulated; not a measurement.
{"formula": "Ba2MgAs2", "space_group": "Cmc2_1", "property": "large polarons", "method": {"name": "r²SCAN+rVV10, by Fröhlich's model and Feynman's solution of it, from the band masses, the Born charges and the vibrations at Γ, with the response to a field in r²SCAN", "program": "dft", "known_error": "In our tests on six simple semiconductors and halides, the electrons' coupling lay within 20% of the value that follows from measurements in five (listed by Devreese, arXiv:cond-mat/0004497) and was half of it in CuCl (whose measured phonon we took from memory), and holes, edges of d or f bands and compounds of Pb, Bi or Po weren't tested."}, "notes": ["Spin–orbit coupling is left out. Where an edge is made of the levels of As, other than s levels, it can change that carrier's mass severalfold, and the other values change with the mass.", "Masses are in electron masses, at the polar phonons' energy from each band edge, and α is the Fröhlich coupling. The model leaves out short-range forces, which can trap a carrier whatever its α.", "Here k is in the reciprocal vectors of the cell that is given.", "The remaining notes are on the crystal's structure and ground state.", "The gap in r²SCAN+rVV10 is typically 20 to 30% too narrow, by our tests."], "caution": "Some of these results are doubtful; see the notes after them.", "structure": {"cell": {"a": 4.58, "b": 17.3, "c": 8.138}, "sites": [["Ba", "4a", 0, 0.0422, 0], ["Ba", "4a", 0, 0.2037, 0.3275], ["Mg", "4a", 0, 0.4072, 0.1411], ["As", "4a", 0, 0.168, 0.7135], ["As", "4a", 0, 0.4437, 0.8031]], "relaxed_in": "r²SCAN+rVV10", "starting_structure": "a calculated one from the Open Quantum Materials Database"}, "values": {"electron_frohlich_coupling": 1.03, "electron_polaron_binding_meV": 24, "electron_polaron_mass_m_e": 0.53, "hole_frohlich_coupling": 1.14, "hole_polaron_binding_meV": 26, "hole_polaron_mass_m_e": 0.64, "mean_longitudinal_polar_phonon_meV": 23}, "ground_state": {"method": "r²SCAN+rVV10", "program": "dft", "energy_above_hull_meV_per_atom": 0, "magnetic_order": "none"}, "notes_on_the_results": {"notes": ["ε∞ is 8.02 and ε₀ is 15.4, and 1/ε∞ − 1/ε₀, as a mean over directions, is 0.0597. The longitudinal polar modes that screen most lie between 17 and 33 meV.", "Electrons, at the zone-boundary point k = (0, 1, 0): the conductivity mass is 0.43, and α uses ⟨√m⟩² = 0.48. Summed over the polar modes, α is 1.03, and with a mean phonon of 23 meV the length √(ħ/2mω) is 18.7 Å. The polaron is bound by 23.7 meV, and its mass is 0.53. With the band's anisotropy, the coupling is taken to add to the polaron's mass as α = 1.18 would in a round band. By direction and band, the masses run from about 0.23 to 0.90 or more, so one mass stands for them only roughly.", "Holes, at Γ: the conductivity mass is 0.49, and α uses ⟨√m⟩² = 0.59. Summed over the polar modes, α is 1.14, and with a mean phonon of 23 meV the length √(ħ/2mω) is 16.9 Å. The polaron is bound by 26.2 meV, and its mass is 0.64. With the band's anisotropy, the coupling is taken to add to the polaron's mass as α = 1.41 would in a round band. By direction and band, the masses run from about 0.22 to 1.2 or more, so one mass stands for them only roughly.", "With so narrow a calculated gap, ε∞ and a light band's mass can be far off, and the polarons' values with them."]}, "run_times": {"this_property": ["r²SCAN+rVV10 finite-difference Γ-point phonons with their ground state (10 atoms, 80 k-points): 72 s on 16 vCPUs (AMD EPYC).", "r²SCAN DFPT permittivity and Born charges with their ground state (10 atoms, 80 k-points, further k-points of its own for the field's response): 56 s on 16 vCPUs (AMD EPYC).", "r²SCAN+rVV10 single point with band energies, 2 runs (10 atoms, 36 k-points, bands at 56 k-points): 9 to 12 s each on 16 vCPUs (AMD EPYC).", "Together these used 40 vCPU-minutes."]}}